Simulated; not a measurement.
{"formula": "C14H12O3", "space_group": "P-1", "property": "electric field gradients and quadrupole couplings", "method": {"name": "r²SCAN+rVV10", "program": "dft", "known_error": "In our tests on 74 crystals, 83 quadrupole couplings of various elements lay typically 10% from the measured ones, and within 25% four times in five, though small ones can be far off."}, "notes": ["The gradients are for atoms at rest. Vzz is the tensor's principal value of largest size. A coupling is the size of eQVzz/h, for the isotope's tabulated quadrupole moment Q (Stone, IAEA, INDC(NDS)-0833, 2021). A site's number counts its element's sites in the structure's order.", "Our tests had no ²H. Where water or a CH₃, NH₃ or NH₄ group turns, a measured coupling is an average, and can be far smaller.", "The remaining notes are on the crystal's structure and ground state.", "In a crystal of molecules, the gap in r²SCAN+rVV10 was typically 35 to 45% narrower than by G₀W₀ in our tests."], "caution": "Some of these results are doubtful; see the notes after them.", "structure": {"cell": {"a": 4.87, "b": 7.726, "c": 14.581, "alpha": 95.73, "beta": 94.38, "gamma": 101.87}, "sites": [["C", "2i", 0.0478, 0.2037, 0.387], ["C", "2i", 0.0944, 0.5193, 0.6384], ["C", "2i", 0.0823, 0.3888, 0.4057], ["C", "2i", 0.1709, 0.8887, 0.68], ["C", "2i", 0.2407, 0.113, 0.4371], ["C", "2i", 0.2265, 0.6356, 0.1472], ["C", "2i", 0.2649, 0.1293, 0.8629], ["C", "2i", 0.3095, 0.6132, 0.704], ["C", "2i", 0.3471, 0.7959, 0.725], ["C", "2i", 0.3045, 0.1957, 0.0361], ["C", "2i", 0.3321, 0.6568, 0.062], ["C", "2i", 0.3716, 0.1528, 0.7784], ["C", "2i", 0.3731, 0.7324, 0.2279], ["C", "2i", 0.4141, 0.2239, 0.9442], ["H", "2i", 0.0686, 0.3766, 0.621], ["H", "2i", 0.0285, 0.5433, 0.1515], ["H", "2i", 0.0641, 0.0386, 0.8646], ["H", "2i", 0.0802, 0.1975, 0.0337], ["H", "2i", 0.2193, 0.5793, -0.0007], ["H", "2i", 0.2517, 0.4599, 0.4565], ["H", "2i", 0.294, 0.7202, 0.2948], ["H", "2i", 0.3288, 0.0661, 0.0557], ["H", "2i", 0.4528, 0.5441, 0.7383], ["H", "2i", 0.4184, 0.2983, 0.0904], ["H", "2i", 0.4396, 0.8517, 0.4741], ["H", "2i", 0.5179, 0.869, 0.7748], ["O", "2i", 0.2128, 0.0691, 0.6973], ["O", "2i", 0.225, 0.9506, 0.4251], ["O", "2i", 0.4344, 0.2206, 0.4963]], "relaxed_in": "r²SCAN+rVV10", "starting_structure": "a measured one from the Crystallography Open Database"}, "values": {"sites": {"C1": {"Vzz_1e21_V_per_m2": -1.23, "asymmetry": 0.84}, "C2": {"Vzz_1e21_V_per_m2": 2.65, "asymmetry": 0.02}, "C3": {"Vzz_1e21_V_per_m2": 3.62, "asymmetry": 0.24}, "C4": {"Vzz_1e21_V_per_m2": -3.7, "asymmetry": 0.18}, "C5": {"Vzz_1e21_V_per_m2": 3.53, "asymmetry": 0.81}, "C6": {"Vzz_1e21_V_per_m2": 3.0, "asymmetry": 0.12}, "C7": {"Vzz_1e21_V_per_m2": 2.1, "asymmetry": 0.24}, "C8": {"Vzz_1e21_V_per_m2": 3.54, "asymmetry": 0.09}, "C9": {"Vzz_1e21_V_per_m2": 1.97, "asymmetry": 0.36}, "C10": {"Vzz_1e21_V_per_m2": 0.67, "asymmetry": 0.48}, "C11": {"Vzz_1e21_V_per_m2": 2.32, "asymmetry": 0.27}, "C12": {"Vzz_1e21_V_per_m2": -3.7, "asymmetry": 0.52}, "C13": {"Vzz_1e21_V_per_m2": 2.52, "asymmetry": 0.16}, "C14": {"Vzz_1e21_V_per_m2": 2.93, "asymmetry": 0.29}, "H1": {"Vzz_1e21_V_per_m2": 2.79, "asymmetry": 0.06, "isotope": "2H", "quadrupole_coupling_size_MHz": 0.193, "highest_NQR_line_MHz": 0.148}, "H2": {"Vzz_1e21_V_per_m2": 2.87, "asymmetry": 0.06, "isotope": "2H", "quadrupole_coupling_size_MHz": 0.199, "highest_NQR_line_MHz": 0.152}, "H3": {"Vzz_1e21_V_per_m2": 2.91, "asymmetry": 0.08, "isotope": "2H", "quadrupole_coupling_size_MHz": 0.201, "highest_NQR_line_MHz": 0.154}, "H4": {"Vzz_1e21_V_per_m2": 2.78, "asymmetry": 0.03, "isotope": "2H", "quadrupole_coupling_size_MHz": 0.192, "highest_NQR_line_MHz": 0.145}, "H5": {"Vzz_1e21_V_per_m2": 2.9, "asymmetry": 0.08, "isotope": "2H", "quadrupole_coupling_size_MHz": 0.201, "highest_NQR_line_MHz": 0.154}, "H6": {"Vzz_1e21_V_per_m2": 2.83, "asymmetry": 0.05, "isotope": "2H", "quadrupole_coupling_size_MHz": 0.196, "highest_NQR_line_MHz": 0.149}, "H7": {"Vzz_1e21_V_per_m2": 2.89, "asymmetry": 0.07, "isotope": "2H", "quadrupole_coupling_size_MHz": 0.2, "highest_NQR_line_MHz": 0.153}, "H8": {"Vzz_1e21_V_per_m2": 2.74, "asymmetry": 0.03, "isotope": "2H", "quadrupole_coupling_size_MHz": 0.189, "highest_NQR_line_MHz": 0.143}, "H9": {"Vzz_1e21_V_per_m2": 2.84, "asymmetry": 0.05, "isotope": "2H", "quadrupole_coupling_size_MHz": 0.196, "highest_NQR_line_MHz": 0.15}, "H10": {"Vzz_1e21_V_per_m2": 2.81, "asymmetry": 0.04, "isotope": "2H", "quadrupole_coupling_size_MHz": 0.194, "highest_NQR_line_MHz": 0.148}, "H11": {"Vzz_1e21_V_per_m2": 2.31, "asymmetry": 0.18, "isotope": "2H", "quadrupole_coupling_size_MHz": 0.16, "highest_NQR_line_MHz": 0.127}, "H12": {"Vzz_1e21_V_per_m2": 2.92, "asymmetry": 0.09, "isotope": "2H", "quadrupole_coupling_size_MHz": 0.202, "highest_NQR_line_MHz": 0.156}, "O1": {"Vzz_1e21_V_per_m2": 17.9, "asymmetry": 0.67, "Vzz_axis": "at 30° to its shortest bond (to C)", "isotope": "17O", "quadrupole_coupling_size_MHz": 11.1, "highest_NQR_line_MHz": 3.09}, "O2": {"Vzz_1e21_V_per_m2": -13.7, "asymmetry": 0.38, "Vzz_axis": "at 86° to its shortest bond (to C)", "isotope": "17O", "quadrupole_coupling_size_MHz": 8.47, "highest_NQR_line_MHz": 2.47}, "O3": {"Vzz_1e21_V_per_m2": 12.7, "asymmetry": 0.2, "Vzz_axis": "at 46° to the line to its nearest atom, an H", "isotope": "17O", "quadrupole_coupling_size_MHz": 7.84, "highest_NQR_line_MHz": 2.33}}}, "ground_state": {"method": "r²SCAN+rVV10", "program": "dft", "energy_above_hull_meV_per_atom": 186, "magnetic_order": "none"}, "notes_on_the_results": {"notes": ["By Löwdin's projections, O1's p orbital along the axis of Vzz holds 1.25 electrons, and the two across it 1.72 each on average; O2's p orbital along the axis of Vzz holds 1.81 electrons, and the two across it 1.49 each on average; O3's p orbital along the axis of Vzz holds 1.36 electrons, and the two across it 1.73 each on average. These counts move charge from anions to cations, so they compare only between sites with like neighbours, and to about 0.03 electron. In our tests such counts followed large changes of a gradient, but not always those of about 10%.", "Where the asymmetry is near 1, Vzz's sign and axis say little.", "The remaining notes are on the crystal's structure and ground state.", "Its volume ends 8% smaller and its cell's a ends 6% shorter than in the measured structure from which it began. The calculation leaves out thermal and zero-point expansion."]}, "run_times": {"this_property": ["r²SCAN+rVV10 single point with electric field gradients (58 atoms, 84 k-points): 13 s on 16 vCPUs (AMD EPYC).", "r²SCAN+rVV10 single point (58 atoms, 84 k-points): 56 s on 16 vCPUs (Intel Xeon).", "Together these used 18 vCPU-minutes."]}}